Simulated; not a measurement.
{"formula": "Ba3Pd2Sn2", "space_group": "Pbcm", "property": "Mössbauer parameters", "of": {"nucleus": "119Sn"}, "method": {"name": "r²SCAN", "program": "dft", "known_error": "In our tests its isomer shifts missed 27 measured ones by 0.12 mm/s on average, and its splittings were typically a quarter off, and too large for tin(II)."}, "notes": ["The parameters are for atoms at rest. Velocities are for the γ ray of 23.87 keV. The splitting has the sign of eQVzz, for the excited level's tabulated quadrupole moment Q of −132 mb (Stone, IAEA, INDC(NDS)-0833, 2021). A site's number counts its element's sites in the structure's order.", "The isomer shift is against CaSnO₃ or SnO₂, from the density at the nucleus by a straight line that is fitted to the measured shifts of 27 sites. How well it ranks similar crystals hasn't been tested.", "Spin–orbit coupling is left out, which can move the gradients at and beside Sn. In our tests it moved some heavy elements' by next to nothing, and Bi's in Bi₂Se₃ by over half."], "structure": {"cell": {"a": 6.472, "b": 9.208, "c": 14.597}, "sites": [["Ba", "4d", 0.1679, 0.2426, 0.25], ["Ba", "8e", 0.3524, 0.6051, 0.5962], ["Pd", "8e", 0.1068, 0.532, 0.0859], ["Sn", "4c", 0.1272, 0.25, 0], ["Sn", "4d", 0.3158, 0.5963, 0.25]], "relaxed_in": "r²SCAN", "starting_structure": "a calculated one from the Alexandria database"}, "values": {"sites": {"Sn1": {"isomer_shift_mm_per_s": 1.85, "quadrupole_splitting_mm_per_s": -0.48, "Vzz_1e21_V_per_m2": 5.54, "asymmetry": 0.53, "Vzz_axis": "at 57° to its shortest bond (to Pd)"}, "Sn2": {"isomer_shift_mm_per_s": 1.92, "quadrupole_splitting_mm_per_s": 0.53, "Vzz_1e21_V_per_m2": -6.01, "asymmetry": 0.65, "Vzz_axis": "at 83° to its shortest bond (to Pd)"}}, "mean_isomer_shift_mm_per_s": 1.88}, "ground_state": {"method": "r²SCAN", "program": "dft", "energy_above_hull_meV_per_atom": 20, "magnetic_order": "none"}, "notes_on_the_results": {"notes": ["By Löwdin's projections, Sn1's valence shell holds 1.38 s and 2.94 p electrons, of which the p orbital along the axis of Vzz holds 0.92 electrons, and the two across it 1.01 each on average; Sn2's valence shell holds 1.35 s and 3.07 p electrons, of which the p orbital along the axis of Vzz holds 1.05 electrons, and the two across it 1.01 each on average. These counts move charge from anions to cations, so they compare only between sites with like neighbours, and to about 0.03 electron. In our tests an imbalance of under 0.2 electron followed the gradient poorly. In a few test crystals an s electron was worth about +3.6 mm/s of shift, and a p electron −0.4."]}, "run_times": {"this_property": ["r²SCAN single point with electric field gradients, 2 runs (28 atoms): 36 s (60 k-points) and 59 s (120 k-points) on 16 vCPUs (Intel Xeon).", "r²SCAN single point (28 atoms, 120 k-points): 88 s on 16 vCPUs (Intel Xeon).", "Together these used 49 vCPU-minutes."]}}